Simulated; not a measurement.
{"molecule": "AlH(NMe2)2", "what": "The cross section and rate for the ionisation of bis(dimethylamido)hydridoaluminium by electrons, with its polarisability, in the gas", "formula": "C4H13AlN2", "ligands": {"NMe2": "dimethylamido"}, "about": "Each species is calculated as one molecule in vacuum, in its lowest form found. Molecules are chosen to fill series, and some have never been made.", "series": ["The ions of MH(NMe2)2, in the gas", "The ions of Al(NMe2)2X, in the gas", "The ions of AlHX2, in the gas", "The ions of AlH₃₋ₙ(NMe2)ₙ, in the gas", "The ions of AlH(NMe2)ₙ, in the gas"], "method": {"structure": "The lowest form found of the neutral, a singlet, from starts that the learned potential OrbMol-v2 proposed. It was relaxed in ωB97X-D3(BJ), in PySCF.", "cross_section": "The binary-encounter-Bethe (BEB) model of Kim and Rudd (Phys. Rev. A 50, 3954), a formula with no fitted constant, on the binding and kinetic energies of Hartree–Fock orbitals from PySCF 2.15.1. Those are in def2-TZVP. The level with the largest share (100%) of the orbital that ωB97X-D3(BJ)'s ion lacks is moved to ωB97M-V's vertical ionisation energy, as is any that lies above that, and the others keep Hartree–Fock's energies, which are often too deep. The rates depend strongly on those levels, so they're rougher than the peak. It's the total over all the ions that a collision gives, but leaves out excitation followed by autoionisation. Orbitals of like energies are listed together. Atoms beyond Ne have that basis uncontracted, and SBKJC core potentials, after Huo and Kim (Chem. Phys. Lett. 319, 576). Ionisation from those cores is left out.", "on_G₀W₀'s_levels": "The same sum, on ωB97X-D3(BJ)'s orbitals in that basis, with their binding energies from PySCF's G₀W₀ (density-fitted, by analytic continuation), and with no level moved. Each estimates a band of the photoelectron spectrum, without spin–orbit coupling, though beyond about 20 eV a real band often breaks up into satellites. Levels that DFT puts deeper than 40 eV only keep DFT's energies, and are marked so. A level's make-up is Löwdin's, in the free atoms' orbitals.", "dipole_and_polarisability": "ωB97M-V without its VV10 term, in PySCF, with all electrons in x2c-TZVPPall and diffuse functions. The polarisability is the electronic part alone, from the dipole in small static fields."}, "checks_against_measurements": ["On 13 measured peak cross sections of main-group molecules (etchants, CO2 and halides of Si, Ga, Ge and Sn), BEB on Hartree–Fock's levels is off by a mean of 1.54 Å² (20.6%), and it misses the limits that were set beforehand (20% in values, 50% in their differences, and 85% of those with the right sign). Its mean signed error is -9.8%, and its largest is 3.71 Å². Its differences between related molecules are 38% off, and 10 of the 11 that are clearly not zero have the right sign. On those 13, BEB on G₀W₀'s levels is off by 22.7%, and misses the limits too. On 7 more (alcohols, oxides of nitrogen and C2H2), which are too few to judge, the two are off by 12.5% and 20.6%, or 16.1% and 19.5% with a rough value for SiMe4.", "The rates, and the cross sections away from the peak, aren't checked.", "On 240 measured photoelectron bands up to 20 eV, of 50 small closed-shell molecules with no metal (matched in order), G₀W₀ is off by a mean of 0.24 eV (1.6%) and at most 1.0 eV, which passes the limit of 3% that was set beforehand. On 58 measured first bands of closed shells, many with heavy atoms, G₀W₀ is off by a mean of 0.15 eV (1.3%) and at most 0.5 eV, which passes the limit of 3% that was set beforehand. Radicals' aren't checked.", "On 16 measured polarisabilities (of hydrides, halides, three metallocenes and OsO4), ωB97M-V is off by a mean of 0.31 Å³ (3.6%), which passes the limit of 6% that was set beforehand, as do its trends. It had no case like this one, so this counts as unchecked."], "vertical_ionisation_energy_eV": {"ωB97M-V": 8.02, "PBE0-D3(BJ)": 7.59, "r²SCAN-D4": 7.36, "B2GP-PLYP-D3(BJ)": 7.87, "CCSD(T)": 8.05}, "Hartree–Fock_orbitals_[binding_eV,kinetic_eV,electrons]": [[9.1, 40.7, 2, "moved to the ionisation energy"], [9.7, 36.6, 2], [11.9, 20.0, 2], [12.5, 39.1, 2], [13.6, 33.8, 2], [13.7, 30.3, 2], [14.1, 31.1, 2], [14.5, 27.4, 4], [16.1, 33.6, 4], [16.6, 26.1, 4], [16.9, 29.0, 2], [17.8, 26.8, 2], [22.5, 38.2, 4], [25.6, 36.7, 4], [32.0, 46.4, 4], [306.0, 436.0, 8], [422.4, 601.9, 4]], "BEB_cross_section_Å²": {"10 eV": 0.427, "12 eV": 1.07, "15 eV": 2.68, "20 eV": 6.68, "30 eV": 12.7, "50 eV": 17.7, "70 eV": 18.7, "100 eV": 18.2, "200 eV": 14.3, "500 eV": 8.35, "1000 eV": 5.04}, "its_peak": {"eV": 74, "Å²": 18.7}, "BEB_rate_coefficient_for_Maxwellian_electrons_m³_per_s": {"kT = 2 eV": {"value": 6.3e-16, "with_the_methods'_highest_and_lowest_ionisation_energies": [6.2e-16, 8.4e-16]}, "kT = 3 eV": {"value": 4.2e-15, "with_the_methods'_highest_and_lowest_ionisation_energies": [4.2e-15, 5e-15]}, "kT = 5 eV": {"value": 2.5e-14, "with_the_methods'_highest_and_lowest_ionisation_energies": [2.5e-14, 2.8e-14]}, "kT = 10 eV": {"value": 1.3e-13, "with_the_methods'_highest_and_lowest_ionisation_energies": [1.3e-13, 1.3e-13]}}, "on_G₀W₀'s_levels": {"G₀W₀_levels_[binding_eV,kinetic_eV,electrons,make-up]": [[8.3, 42.0, 2, "76% N 2p"], [8.9, 36.6, 2, "63% N 2p"], [11.4, 22.0, 2, "51% H 1s, 20% Al 3p"], [11.6, 40.6, 2, "45% N 2p, 25% C 2p"], [12.9, 34.2, 2, "53% C 2p, 34% H 1s"], [13.0, 30.6, 2, "42% C 2p, 33% H 1s"], [13.3, 30.3, 2, "39% C 2p, 32% H 1s"], [13.8, 28.0, 4, "59% C 2p, 38% H 1s"], [14.9, 36.0, 2, "48% C 2p, 30% N 2p"], [15.2, 33.0, 2, "48% C 2p, 26% N 2p"], [15.4, 26.5, 4, "52% C 2p, 25% H 1s"], [15.7, 29.4, 2, "46% C 2p, 24% N 2p"], [16.5, 26.7, 2, "38% C 2p, 29% N 2p"], [20.1, 39.3, 4, "31% H 1s, 23% C 2s"], [22.8, 37.9, 4, "48% C 2s, 32% H 1s"], [27.3, 47.0, 4, "44% N 2s, 26% C 2s"], [280.0, 435.5, 8, "99% C 1s", "DFT's"], [391.3, 601.4, 4, "100% N 1s", "DFT's"]], "BEB_cross_section_Å²": {"10 eV": 0.479, "12 eV": 1.25, "15 eV": 3.28, "20 eV": 7.95, "30 eV": 14.6, "50 eV": 19.8, "70 eV": 20.7, "100 eV": 20.0, "200 eV": 15.6, "500 eV": 9.05, "1000 eV": 5.45}, "its_peak": {"eV": 71, "Å²": 20.7}, "BEB_rate_coefficient_for_Maxwellian_electrons_m³_per_s": {"kT = 2 eV": 7.1e-16, "kT = 3 eV": 5e-15, "kT = 5 eV": 3e-14, "kT = 10 eV": 1.5e-13}, "agreement": "Its first level, at 8.28 eV, is 3% above ωB97M-V's vertical ionisation energy. Its peak is 11% above that on Hartree–Fock's levels, and its rate at kT = 3 eV is 18% above theirs."}, "in_ωB97M-V": {"dipole_moment_D": 0.85, "mean_polarisability_Å³": 14.5}, "atoms_in_ωB97X-D3(BJ)_Å": "Al 0.000 0.000 0.000; H -1.520 -0.389 0.199; C -0.209 2.227 1.700; N 0.581 1.524 0.704; C 1.813 2.218 0.390; H 0.327 2.310 2.666; H -0.457 3.256 1.372; H -1.158 1.700 1.889; H 2.346 1.725 -0.436; H 1.616 3.262 0.077; H 2.501 2.264 1.258; C 2.488 -1.118 -0.959; N 1.040 -1.110 -0.918; C 0.460 -2.163 -1.732; H 2.908 -0.381 -0.258; H 2.891 -2.109 -0.673; H 2.880 -0.887 -1.970; H 0.812 -3.164 -1.414; H -0.639 -2.158 -1.654; H 0.720 -2.049 -2.803", "run_times": ["ωB97X-D3(BJ) relaxations of a neutral species, with its vibrations, and its single points in four functionals and with spin–orbit coupling, and its ions at that structure, its Hartree–Fock orbitals and its dipole in small fields, in PySCF (20 atoms): 651 s on 8 vCPUs (AMD EPYC).", "ωB97X-D3(BJ) single points of a neutral and its cation, with the neutral's Hartree–Fock orbitals and G0W0 levels, in PySCF (20 atoms): 88 s on 8 vCPUs (AMD EPYC)."]}